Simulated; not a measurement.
{"formula": "NaCu2CmF8", "space_group": "I422", "property": "relaxed structure and formation energy", "method": {"name": "r²SCAN+U (U = 3 eV on Cu)", "program": "dft", "known_error": "On oxides, oxysalts and halides of mono- and divalent Cu in our tests, each left out of the fit of its elements' energies, it missed measured formation enthalpies by 0.02 eV per atom on average."}, "notes": ["DFT took every step of the relaxation. No distortion of lower symmetry was looked for, except any that an order of spins or orbitals brings, so the crystal may be unstable against one.", "The values with spin–orbit coupling rest on a further run, with no atom moved and the spins started along c. All the others leave it out. With Pa to Cm we haven't tested the coupling's effect on the formation energy against measurement, and it can differ much between functionals and between programs.", "The hull is built from a list of measured and predicted phases of these elements, in the same method. Most of those were relaxed by a learned potential and then loosely by DFT, which in a few left the potential's cell as it was.", "The energies of the metals with a U, and of O₂, F₂ and Cl₂, each have a shift that is fitted to measured formation enthalpies.", "The density takes Cm's mass number as 247.", "Our list of phases has no other structure of this formula, so none was compared.", "Nearly all the compounds of Cm from which the hull is built are copies of like elements' compounds, so a missing competing phase is likelier than usual.", "Curium has no stable isotope, so this crystal is radioactive.", "In our tests on five chlorides and bromides, the gap in r²SCAN with a U was up to 1.5 eV too narrow. We have tested no fluoride, whose gap may be several eV too narrow.", "With spin–orbit coupling a gap in r²SCAN+U is usually too narrow, so it needn't be nearer the real one than the gap without.", "r²SCAN+U can choose the wrong magnetic order, or give one to a crystal that really has none."], "caution": "Some of these results are doubtful; see the notes after them.", "structure": {"cell": {"a": 5.438, "c": 10.458}, "sites": [["Na", "2a", 0, 0, 0], ["Cu", "4d", 0, 0.5, 0.25], ["Cm", "2b", 0, 0, 0.5], ["F", "16k", 0.1734, 0.3185, 0.6241]], "relaxed_in": "r²SCAN+U (U = 3 eV on Cu)", "before_relaxation": {"source": "a calculated one, made by putting other elements into a structure from the Materials Project or the Crystallography Open Database, with its cell estimated from like compounds, by learned potentials and a fit to DFT's volumes", "space_group": "I422", "cell": {"a": 5.436, "c": 10.35}, "sites": [["Na", "2a", 0, 0, 0], ["Cu", "4d", 0, 0.5, 0.25], ["Cm", "2b", 0, 0, 0.5], ["F", "16k", 0.1696, 0.3184, 0.6231]]}}, "values": {"formation_energy_eV_per_atom": -2.876, "energy_above_hull_meV_per_atom": 1, "band_gap_eV": 2.27, "gap_is_direct": false, "least_direct_gap_eV": 2.33, "density_g_per_cm3": 5.9, "volume_Å3_per_atom": 12.88, "magnetic_order": "ferrimagnetic", "kind_of_order_is_decided_in_this_method": true, "net_moment_μB_per_formula_unit": 5.0, "formation_energy_with_spin_orbit_eV_per_atom": -2.867, "band_gap_with_spin_orbit_eV": 1.6, "dimensions_of_bonding": 3, "is_polar": false, "nearest_neighbours_Å": {"Cu–F": 1.9, "Cm–F": 2.36, "Na–F": 2.41}, "neighbours": {"Na": "8 F at 2.41 Å", "Cu": "4 F at 1.90 Å [CuF₄ square]", "Cm": "8 F at 2.36 Å", "F": "1 Cu at 1.90 Å, 1 Cm at 2.36 Å and 1 Na at 2.41 Å"}, "shortest_distances_of_other_pairs_Å": {"Na–Cu": 3.77, "Cu–Cm": 3.77, "Na–Cm": 3.85, "Cu–Cu": 3.85}, "lowest_mixture_of_other_formulas": [{"formula": "NaCuF3", "space_group": "P-1", "share_of_atoms": 0.417, "formation_energy_eV_per_atom": -2.349, "structure_is_from": "the Materials Project"}, {"formula": "CmF3", "space_group": "Pnma", "share_of_atoms": 0.333, "formation_energy_eV_per_atom": -4.286, "structure_is_by_analogy": true}, {"formula": "CuF2", "space_group": "P2_1/c", "share_of_atoms": 0.25, "formation_energy_eV_per_atom": -1.878, "structure_is_from": "the Materials Project"}], "energy_above_that_mixture_meV_per_atom": 1}, "notes_on_the_results": {"notes": ["Through its 8 F, Na shares edges with 4 Cm, and corners with 8 Cu. Through its 4 F, Cu shares corners with 4 Na and 4 Cm. Through its 8 F, Cm shares edges with 4 Na, and corners with 8 Cu.", "The formation energy is relative to bcc Na, Cu's fitted energy, antiferromagnetic distorted double hcp Cm and F₂'s fitted energy.", "The relaxed crystal is itself among the listed phases, one built by analogy with a form of NaSmCu₂F₈.", "Occupations of the d shells' natural orbitals, out of 1 for each spin, with U = 3 eV on Cu: Cu, majority 1.00 × 2, 0.99 × 2, 0.98 and minority 1.00 × 2, 0.99, 0.98, 0.23.", "The electrons with a U may settle in several states, and this is the lowest that a search found in this cell.", "The band gap is indirect, from Γ to the zone-boundary point k = (0.5, 0.5, 0). Both edges of the gap belong to the majority spin. The least direct gap within one spin lies at the zone-boundary point k = (0.5, 0.5, 0). Here k is in the reciprocal axes of the conventional cell."]}, "run_times": {"relaxation_and_ground_state": ["r²SCAN+U single point, 15 runs (spin-polarised): from 20 s (12 atoms, 32 k-points, light settings) to 94 s (12 atoms, 256 k-points) on 4 vCPUs (Intel Xeon), summing to 13 min.", "r²SCAN+U single point, 5 runs (24 atoms, spin-polarised): from 43 s (64 k-points, light settings) to 2.8 min (128 k-points) on 16 vCPUs (Intel Xeon), summing to 6.8 min.", "r²SCAN+U search for the lowest filling of the orbitals, 2 runs (12 atoms, 16 k-points, spin-polarised, light settings): 15 to 27 s each on 4 vCPUs (Intel Xeon).", "r²SCAN+U relaxation (12 atoms, 75 k-points, spin-polarised, 5 steps): 98 s on 4 vCPUs (Intel Xeon).", "r²SCAN+U single point with band energies (12 atoms, 256 k-points, bands at 61 k-points, spin-polarised): 35 s on 16 vCPUs (Intel Xeon).", "r²SCAN+U single point with band energies, 3 runs (12 atoms, spin-polarised): from 36 s (36 k-points, bands at 14 k-points) to 99 s (256 k-points, bands at 23 k-points) on 4 vCPUs (Intel Xeon), summing to 3.9 min.", "r²SCAN+U+SOC single point with band energies (12 atoms, 36 k-points, bands at 14 k-points): 1.8 min on 4 vCPUs (Intel Xeon).", "r²SCAN+U+SOC single point with band energies (12 atoms, 36 k-points, with a search for the band edges over many further k-points): 2.3 min on 16 vCPUs (Intel Xeon).", "Together these used 4.0 vCPU-hours."]}}